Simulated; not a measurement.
{"formula": "Cu5(SeO3)4Cl2", "space_group": "P2_1/c", "property": "magnetic ground state among collinear orders", "method": {"name": "r²SCAN+U (U = 3 eV on Cu)", "program": "dft", "known_error": "It can choose the wrong order, or give one to a crystal that really has none, and on three antiferromagnets of divalent Cu in our tests, r²SCAN with a U made the strongest coupling 1.3 to 1.9 times the measured one. Its competing phases and elements may have used any of our builds. Put on one zero, their energies agreed within 0.13 meV per atom in nine of ten, but about one magnetic run in fifty ended in another state."}, "notes": ["The moments are spins alone, and a site's is that within a sphere whose radius is about 0.4 of its atom's shortest bond.", "A label such as Cu1 counts that element's sites, in the structure's order.", "In our tests on ten oxides and oxychlorides of divalent Cu, the gap in r²SCAN with a U missed measured ones by 0.4 eV on average, and was from 1.0 too narrow to 0.4 too wide."], "caution": "Some of these results are doubtful; see the notes after them.", "structure": {"cell": {"a": 10.939, "b": 8.323, "c": 7.563, "beta": 90.82}, "sites": [["Cu", "2a", 0, 0, 0], ["Cu", "4e", 0.1324, 0.1283, 0.6587], ["Cu", "4e", 0.3584, 0.5034, 0.9234], ["Se", "4e", 0.1214, 0.6867, 0.8347], ["Se", "4e", 0.3197, 0.0962, 0.0054], ["Cl", "4e", 0.4632, 0.6188, 0.1578], ["O", "4e", 0.002, 0.7335, 0.4593], ["O", "4e", 0.0223, 0.5358, 0.7607], ["O", "4e", 0.1974, 0.0339, 0.8817], ["O", "4e", 0.2, 0.5933, 0.9998], ["O", "4e", 0.2809, 0.2114, 0.5652], ["O", "4e", 0.2851, 0.511, 0.689]], "relaxed_in": "r²SCAN+U (U = 3 eV on Cu)", "starting_structure": "a measured one from the Crystallography Open Database"}, "values": {"magnetic_order": "antiferromagnetic", "kind_of_order_is_decided_in_this_method": true, "net_moment_μB_per_formula_unit": 0.0, "site_moments_μB": {"Cu1": [0.73, -0.73], "Cu2": [0.69, -0.69], "Cu3": [0.67, -0.67], "Cl": [0.12, -0.12], "O2": [0.11, -0.11], "O3": [0.04, -0.04], "O4": [0.06, -0.06], "O5": [0.05, -0.05], "O6": [0.05, -0.05]}, "list_of_orders": [{"order": "the ground state's order (spins opposed in none of the Cu1–Cu2 pairs at 3.16 Å, all of the Cu2–Cu3 pairs at 3.26 Å and none of the Cu3–Cu3 pairs at 3.29 Å)", "energy_meV_per_magnetic_atom": -14.7}, {"order": "spins opposed in none of the Cu1–Cu2 pairs at 3.16 Å, all of the Cu2–Cu3 pairs at 3.26 Å and all of the Cu3–Cu3 pairs at 3.29 Å", "energy_meV_per_magnetic_atom": -12.5}, {"order": "spins opposed in none of the Cu1–Cu2 pairs at 3.16 Å, 3/4 of the Cu2–Cu3 pairs at 3.26 Å and half of the Cu3–Cu3 pairs at 3.29 Å", "energy_meV_per_magnetic_atom": -12.3}, {"order": "spins opposed in all of the Cu1–Cu2 pairs at 3.16 Å, all of the Cu2–Cu3 pairs at 3.26 Å and none of the Cu3–Cu3 pairs at 3.29 Å", "energy_meV_per_magnetic_atom": -10.8}, {"order": "parallel spins", "energy_meV_per_magnetic_atom": 0}]}, "ground_state": {"method": "r²SCAN+U", "program": "dft", "energy_above_hull_meV_per_atom": 0}, "notes_on_the_results": {"notes": ["By their coarse meshes of k-points, the list's energies can be several meV off.", "Spins are parallel out to 3.16 Å, and opposed in all of the Cu2–Cu3 pairs at 3.26 Å and in none of the Cu3–Cu3 pairs at 3.29 Å.", "This is the lowest state found from 79 collinear starts. The list's distances and energies, per Cu, are from rougher runs with fewer k-points, on the structure relaxed from parallel spins. With the full k-points, and relaxed only where that promised a gain, this state lies 14.7 meV per Cu below parallel spins. Relaxing this order promised next to no gain, so its structure is the one to which the parallel start relaxed. The list leaves out further states, from −12.1 up.", "The electrons with a U may settle in several states, and this is the lowest that a search found in this cell."]}}